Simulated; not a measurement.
{"formula": "Ba4TiP4", "space_group": "P4_2/nmc", "property": "effective masses", "method": {"name": "r²SCAN+rVV10 without spin–orbit coupling or phonons, as the bare bands' conductivity masses, averaged over each edge's carriers at 300 K", "program": "The DFT code and BoltzTraP2 26.3.1", "known_error": "In our tests against HSE06 with spin–orbit coupling, r²SCAN's mean masses were 8% off for the electrons of 12 semiconductors and 13% off for the holes of nine, which were mostly too light."}, "notes": ["A carrier's mass is the harmonic mean over directions.", "The distance to the next band is the least at one k-point, among the states within 0.1 eV of the edge.", "Spin–orbit coupling splits a degenerate valence top, and can make the holes' density-of-states mass lighter.", "Coordinates of k are in the reciprocal axes of the conventional cell."], "caution": "The crystal's structure or ground state is in some doubt; see the notes after the results.", "values": {"electron_mass_mₑ": 0.7, "electron_masses_by_direction_mₑ": {"in the ab plane": 0.76, "along c": 0.6}, "electron_density_of_states_mass_mₑ": 0.99, "effective_density_of_conduction_states_at_300_K_per_cm3": 2.5e+19, "conduction_bottom_at": "near k = (0.01, 0.01, 0.13)", "distance_to_the_next_conduction_band_eV": 0.14, "hole_mass_mₑ": 0.83, "hole_masses_by_direction_mₑ": {"in the ab plane": 0.86, "along c": 0.8}, "hole_density_of_states_mass_mₑ": 1.9, "effective_density_of_valence_states_at_300_K_per_cm3": 6.4e+19, "valence_top_at": "Γ", "distance_to_the_next_valence_band_eV": 0.0}, "structure": {"origin_choice": 2, "cell": {"a": 9.15, "c": 6.826}, "sites": [["Ba", "8g", 0.25, 0.0245, 0.5806], ["Ti", "2a", 0.75, 0.25, 0.75], ["P", "8g", 0.25, 0.5318, 0.0547]], "relaxed_in": "r²SCAN+rVV10", "starting_structure": "a calculated one from the Alexandria database"}, "ground_state": {"method": "r²SCAN+rVV10", "program": "dft", "energy_above_hull_meV_per_atom": 25, "magnetic_order": "none"}, "notes_on_the_results": {"notes": ["Two bands meet at the valence top, to within 5 meV.", "The remaining notes are on the crystal's structure and ground state.", "The crystal lies 25 meV per atom above another structure of this formula, a measured one (COD 1536172) in space group P-43n.", "At its size, the gap in r²SCAN+rVV10 is typically 20 to 40% too narrow, by our tests, and can be under half the real one."]}, "run_times": {"this_property": ["r²SCAN+rVV10 single point with band energies, 6 runs (18 atoms, 54 k-points): from 8 s (bands at 18 k-points) to 49 s (bands at 320 k-points) on 16 vCPUs (AMD EPYC), summing to 2.8 min.", "r²SCAN+rVV10 single point with band energies (18 atoms, 54 k-points, bands at 1 k-point): 16 s on 4 vCPUs (AMD EPYC).", "BoltzTraP2, band interpolation and Boltzmann transport (18 atoms, 8 bands, 447 irreducible k-points): 8 s on 4 vCPUs (AMD EPYC).", "Together these used 47 vCPU-minutes."]}}